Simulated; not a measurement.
{"material": "amorphous Si₆₆Al₃₄ oxynitride with 40% N", "family": "silicate glasses and oxynitrides", "design": {"base": "Si", "second": "Al", "second_percent": 34, "third": null, "third_percent": 0, "fourth": null, "fourth_percent": 0, "nitrogen": 40}, "nominal_atomic_percent": {"Al": 13.47, "N": 24.16, "O": 36.24, "Si": 26.14}, "method": "One cell of this glass, which learned potentials quenched from the melt and DFT then relaxed. One cell's values scatter about the glass's. Springs kept the hot anions from pairing. So fast a quench leaves more disorder than a real glass has, and the composition may really crystallise or unmix. VASP then calculated the cells in r²SCAN+rVV10 at one k-point, without spin. A cell counts as relaxed if no force is over 0.15 eV/Å. A learned potential proposes how the ions follow a strain or a field, and directions in which it slides are pinned. That can leave one cell's modulus a fifth too high. The moduli are Voigt's averages, an upper bound. Neighbours are counted within 1.32 times the cation's usual distance to its three nearest anions, and their means are over the cations. The mean bond length averages each kind of bond's median. The formation energy is from the elements' crystals and molecules, whose runs had their own cutoff and k-meshes, with no correction. The electrons' responses are plain r²SCAN's. The spectrum is of independent electrons on a finer mesh, with the empty bands raised by HSE06's shift. Tauc's line is fitted where α is 30,000 to 200,000 per cm, and no gap is given where it ends well below the cells' lowest transitions. The index is at 633 nm, from ε∞ in a finite field, with that spectrum's dispersion.", "check_against_measurements": {"summary": "Against measurements on dense films and bulk glasses of oxides and oxynitrides, this method's mean error, and its root-mean-square error in a change, were: density 1% low and 5% (45 cases); Young's modulus 18% low and 21% (29 cases); index 1% high and 3% (34 cases); dielectric constant κ 3% low and 37% (76 cases); Tauc gap 13% low and 23% (31 cases, and 1 with no value). Over amorphous materials of all sorts, they were 1% high and 2% for 50 bond lengths, and 1% high and 13% for 53 coordination numbers. No formation energy or thermal conductivity was compared.", "properties": {"density": {"bar": "met", "least_change_taken_as_resolved": "12%"}, "Young's modulus": {"bar": "missed, with an error in a change of 21% (23% among films), against a bar of 11% and 64% for predicting no change", "least_change_taken_as_resolved": "26%"}, "refractive index": {"bar": "missed, with an error in a change of 4.1% among films, against a bar of 3.5% and 19% for predicting no change", "least_change_taken_as_resolved": "7%"}, "dielectric constant κ": {"bar": "missed, with an error in a change of 37% (45% among films), against a bar of 15% and 90% for predicting no change", "least_change_taken_as_resolved": "57%"}, "Tauc gap": {"bar": "missed, with an error in a change of 23%, against a bar of 9% and 39% for predicting no change", "least_change_taken_as_resolved": "26%"}, "mean bond length": {"bar": "missed, with an error in a change of 2.7% among films, against a bar of 2% and 22% for predicting no change", "least_change_taken_as_resolved": "4%"}, "mean coordination number": {"bar": "missed, with an error in a change of 13% (15% among films), against a bar of 10% and 69% for predicting no change", "least_change_taken_as_resolved": "17%"}}}, "atoms_in_the_cell": {"Al": 13, "N": 23, "O": 35, "Si": 25}, "density_g_per_cm3": 2.902, "youngs_modulus_gpa": 164.148, "mean_coordination": 4.079, "mean_bond_length_angstrom": 1.735, "formation_energy_ev_per_atom": -2.169, "static_dielectric_constant": 7.593, "refractive_index": 1.784, "tauc_gap_ev": 5.053, "bulk_modulus_gpa": 110.176, "shear_modulus_gpa": 65.571, "electronic_dielectric_constant": 3.115, "hse06_gap_between_levels_at_gamma_ev": 4.391, "failures": [], "structure_from_the_learned_potential": {"cubic_cell_side_angstrom": 10.371, "positions_angstrom": {"Al": [[6.13, 4.243, 5.334], [0.8, 7.435, 0.929], [0.163, 4.967, 6.045], [9.452, 6.986, 7.761], [4.509, 7.814, 3.51], [4.056, 4.631, 2.521], [9.062, 9.908, 6.513], [8.737, 6.843, 2.023], [1.193, 9.068, 7.359], [3.413, 1.151, 6.59], [4.018, 1.122, 0.095], [3.582, 2.572, 4.334], [3.885, 9.046, 8.198]], "N": [[5.692, 3.685, 2.17], [2.082, 5.02, 6.201], [0.07, 4.564, 4.284], [2.89, 4.92, 8.801], [8.583, 3.955, 2.216], [7.162, 6.098, 1.622], [9.715, 8.872, 8.175], [5.623, 0.867, 1.071], [7.925, 7.018, 8.789], [4.292, 6.916, 5.122], [5.882, 9.057, 3.644], [8.878, 8.021, 3.566], [7.647, 9.946, 9.712], [0.451, 3.176, 2.0], [5.065, 0.418, 5.858], [8.009, 10.237, 4.98], [4.394, 4.198, 4.727], [9.076, 0.288, 2.267], [4.605, 2.844, 9.83], [0.115, 5.897, 1.8], [0.236, 9.181, 5.767], [9.337, 8.13, 0.724], [1.055, 8.808, 2.102]], "O": [[9.662, 6.627, 6.029], [0.96, 7.083, 4.163], [3.256, 4.865, 0.993], [9.433, 2.078, 4.31], [2.583, 1.464, 5.137], [3.075, 10.161, 0.848], [7.08, 5.05, 4.147], [5.165, 8.206, 7.448], [4.783, 10.06, 9.384], [4.724, 1.414, 3.441], [3.461, 9.412, 3.48], [1.709, 0.965, 2.62], [5.471, 6.36, 9.808], [7.369, 2.2, 9.774], [2.61, 5.544, 3.487], [5.836, 1.846, 7.87], [4.663, 6.66, 2.165], [9.525, 4.121, 7.245], [3.616, 2.807, 7.145], [6.042, 8.465, 0.8], [7.157, 1.735, 3.217], [6.748, 4.361, 8.79], [9.898, 4.106, 9.908], [7.002, 7.769, 5.613], [7.889, 0.714, 7.315], [3.001, 3.122, 2.787], [6.028, 5.829, 6.993], [1.268, 3.02, 8.032], [2.108, 7.121, 10.285], [2.443, 2.407, 0.334], [2.474, 7.819, 7.938], [2.643, 10.216, 7.568], [6.79, 2.702, 5.724], [0.51, 6.217, 8.379], [9.642, 1.703, 8.794]], "Si": [[10.114, 7.831, 4.89], [0.937, 5.666, 3.361], [6.575, 5.96, 8.645], [10.114, 3.269, 8.496], [4.862, 10.31, 4.2], [2.042, 6.438, 8.843], [8.159, 1.048, 8.985], [9.89, 4.277, 1.136], [8.472, 0.913, 3.658], [2.513, 3.918, 7.45], [6.089, 9.939, 0.131], [5.814, 6.871, 0.969], [9.754, 3.337, 3.367], [3.356, 3.899, 10.131], [5.893, 1.987, 2.285], [2.328, 9.903, 2.233], [7.063, 4.64, 2.556], [3.311, 5.468, 5.08], [8.586, 8.508, 9.533], [9.766, 9.236, 2.106], [6.075, 2.914, 9.074], [5.561, 7.252, 6.236], [7.393, 8.77, 4.363], [1.871, 2.381, 1.886], [6.444, 1.316, 6.457]]}}, "structure_relaxed_by_dft": {"cubic_cell_side_angstrom": 10.346, "positions_angstrom": {"Al": [[6.12, 4.278, 5.374], [0.79, 7.426, 0.912], [0.16, 4.95, 6.023], [9.432, 6.969, 7.734], [4.488, 7.797, 3.489], [4.04, 4.626, 2.523], [9.053, 9.902, 6.492], [8.719, 6.822, 2.01], [1.193, 9.045, 7.339], [3.416, 1.148, 6.593], [3.998, 1.121, 0.104], [3.575, 2.567, 4.337], [3.877, 9.005, 8.187]], "N": [[5.669, 3.68, 2.167], [2.072, 5.008, 6.177], [0.072, 4.555, 4.262], [2.886, 4.907, 8.78], [8.553, 3.935, 2.208], [7.149, 6.076, 1.604], [9.699, 8.854, 8.151], [5.615, 0.869, 1.067], [7.899, 7.0, 8.751], [4.279, 6.915, 5.106], [5.865, 9.037, 3.621], [8.861, 8.014, 3.541], [7.62, 9.924, 9.679], [0.439, 3.151, 1.979], [5.059, 0.425, 5.842], [7.992, 10.211, 4.968], [4.391, 4.2, 4.707], [9.019, 0.295, 2.239], [4.601, 2.84, 9.82], [0.106, 5.881, 1.78], [0.247, 9.172, 5.74], [9.308, 8.115, 0.715], [1.031, 8.789, 2.102]], "O": [[9.645, 6.619, 6.005], [0.968, 7.07, 4.149], [3.229, 4.85, 0.999], [9.421, 2.066, 4.303], [2.575, 1.457, 5.14], [3.072, 10.128, 0.867], [7.054, 5.056, 4.144], [5.165, 8.15, 7.456], [4.76, 10.019, 9.368], [4.69, 1.406, 3.423], [3.442, 9.38, 3.48], [1.699, 0.96, 2.638], [5.441, 6.331, 9.772], [7.384, 2.216, 9.765], [2.607, 5.539, 3.47], [5.827, 1.798, 7.89], [4.651, 6.633, 2.156], [9.494, 4.098, 7.212], [3.629, 2.811, 7.125], [6.037, 8.435, 0.787], [7.118, 1.736, 3.253], [6.739, 4.344, 8.752], [9.87, 4.096, 9.871], [6.992, 7.753, 5.597], [7.884, 0.721, 7.293], [2.98, 3.121, 2.796], [6.019, 5.781, 6.935], [1.275, 3.008, 8.009], [2.114, 7.121, 10.263], [2.445, 2.384, 0.34], [2.474, 7.789, 7.906], [2.643, 10.184, 7.557], [6.773, 2.729, 5.763], [0.505, 6.2, 8.365], [9.636, 1.684, 8.769]], "Si": [[10.1, 7.826, 4.869], [0.934, 5.658, 3.338], [6.557, 5.94, 8.611], [10.09, 3.25, 8.465], [4.845, 10.283, 4.191], [2.042, 6.417, 8.824], [8.144, 1.047, 8.969], [9.856, 4.256, 1.124], [8.447, 0.912, 3.65], [2.515, 3.915, 7.425], [6.071, 9.915, 0.132], [5.799, 6.845, 0.955], [9.73, 3.323, 3.356], [3.352, 3.888, 10.109], [5.879, 1.985, 2.285], [2.306, 9.871, 2.243], [7.037, 4.627, 2.556], [3.303, 5.463, 5.065], [8.56, 8.49, 9.502], [9.721, 9.218, 2.106], [6.069, 2.9, 9.066], [5.551, 7.232, 6.21], [7.373, 8.753, 4.344], [1.865, 2.368, 1.89], [6.43, 1.319, 6.454]]}}, "run_times": ["melt and quench on the learned potential PET-MAD-S 1.6 (with VASP's single points, to correct its pressure), 6 runs (96 to 101 atoms): 6,258 to 6,812 s each on 4 vCPUs (AMD EPYC).", "r²SCAN+rVV10 relaxation in VASP, 6 runs (96 to 101 atoms): 165 to 304 s each on 16 vCPUs (AMD EPYC, Intel Xeon).", "r²SCAN response to a field in VASP, 4 runs (96 to 101 atoms): 549 to 2,067 s each on 16 vCPUs (Intel Xeon).", "r²SCAN+rVV10 force constants in VASP, 4 runs (96 to 101 atoms): 495 to 733 s each on 16 vCPUs (AMD EPYC, Intel Xeon).", "r²SCAN+rVV10 elastic constants in VASP, 6 runs (96 to 101 atoms): 492 to 875 s each on 16 vCPUs (AMD EPYC, Intel Xeon).", "HSE06 levels in VASP, 4 runs (96 to 101 atoms): 76 to 112 s each on 16 vCPUs (AMD EPYC, Intel Xeon).", "r²SCAN optical spectrum in VASP, 4 runs (96 to 101 atoms): 282 to 618 s each on 16 vCPUs (AMD EPYC, Intel Xeon)."]}